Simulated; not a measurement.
{"formula": "CaMnO3", "space_group": "Pnma", "property": "effective masses", "method": {"name": "r²SCAN+U without spin–orbit coupling or phonons, as the bare bands' conductivity masses, averaged over each edge's carriers at 300 K", "program": "The DFT code and BoltzTraP2 26.3.1"}, "notes": ["A carrier's mass is the harmonic mean over directions.", "The distance to the next band is the least at one k-point, among the states within 0.1 eV of the edge.", "The moments are held in their order, which a real crystal may have lost at 300 K. Another order, even of nearly the same energy, can halve or double a heavy mass.", "These masses can depend strongly on the U, and with the same U two codes differed by a quarter in one of our tests. Real carriers in such a crystal may hop as small polarons, which are left out.", "Coordinates of k are in the reciprocal axes of the conventional cell.", "The remaining notes are on the crystal's structure and ground state.", "In our tests on oxides, the gap in r²SCAN with a U missed measured ones by 0.5 eV on average, and was about as often too wide as too narrow.", "r²SCAN+U can choose the wrong magnetic order, or give one to a crystal that really has none."], "caution": "Some of these results are doubtful; see the notes after them.", "structure": {"cell": {"a": 5.282, "b": 7.432, "c": 5.248}, "sites": [["Ca", "4c", 0.0385, 0.25, 0.4927], ["Mn", "4a", 0, 0, 0], ["O", "4c", 0.4876, 0.25, 0.5697], ["O", "8d", 0.2121, 0.5362, 0.7111]], "relaxed_in": "r²SCAN+U (U = 1.7 eV on Mn)", "starting_structure": "a calculated one from the Materials Project"}, "values": {"electron_mass_mₑ": 0.61, "electron_masses_by_direction_mₑ": {"along c": 0.52, "along a": 0.54, "along b": 0.88}, "electron_density_of_states_mass_mₑ": 1.9, "effective_density_of_conduction_states_at_300_K_per_cm3": 6.4e+19, "conduction_bottom_at": "Γ", "distance_to_the_next_conduction_band_of_its_spin_eV": 0.0, "hole_mass_mₑ": 6.2, "hole_masses_by_direction_mₑ": {"along b": 5.6, "along a": 5.8, "along c": 7.6}, "hole_density_of_states_mass_mₑ": 20, "effective_density_of_valence_states_at_300_K_per_cm3": 2.2e+21, "valence_top_at": "near k = (0.34, 0.41, 0.5)", "distance_to_the_next_valence_band_of_its_spin_eV": 0.0}, "ground_state": {"method": "r²SCAN+U", "program": "dft", "energy_above_hull_meV_per_atom": 12, "magnetic_order": "antiferromagnetic"}, "notes_on_the_results": {"notes": ["HSE06 puts the valence top at Γ, so the holes' masses may differ from these."], "on_the_method": {"known_error": "We have no test on magnets or on bands as narrow as its holes', whose masses depend strongly on the functional and the U, and whose real carriers often hop as small polarons."}}, "run_times": {"this_property": ["r²SCAN+U single point with band energies, 7 runs (20 atoms, 192 k-points, spin-polarised): from 20 s (bands at 80 k-points) to 82 s (bands at 297 k-points) on 16 vCPUs, summing to 6.0 min.", "BoltzTraP2, band interpolation and Boltzmann transport (20 atoms, 24 bands, 614 irreducible k-points): 57 s on 4 vCPUs (AMD EPYC).", "Together these used 99 vCPU-minutes."]}}